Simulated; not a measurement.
{"material": "amorphous SiO₂/largely crystalline HfO₂ with an oxide layer of 75% La and 25% Mg", "family": "dipole layers between amorphous silica and largely crystalline hafnia", "design": {"dopant": "La", "codopant": "Mg", "share": 25}, "added_cations_1e14_per_cm2": {"La": 5.44, "Mg": 1.81}, "method": "Learned potentials made this structure. NEP89 quenched the two films, and PET-MAD relaxed them, and then, with every mass set to 25 u, melted the middle of the stack at 5000 K, held it at 3200 K for 4.5 ps, cooled it to 1400 K in 9 ps and then to 100 K, and relaxed it. r²SCAN at 500 eV (PAW, Γ point, dipole correction) then relaxed it for up to 12 steps, towards 0.12 eV/Å. Atoms tagged 0 stayed where the potentials put them, and those tagged 2 moved as one body. The undoped stacks' and crystalline oxides' values were calculated beforehand in the DFT code, with the same PAW files. A threshold shift is the vacuum step of a blank, which is the same stack with a layer of HfO₂, less this stack's.", "check_against_measurements": "This method missed its check: for six elements, differences between mean shifts were 0.32 V off, where 0.25 was allowed and predicting no change gives 0.44. That supports a large change's direction, and not its size. The other quantities are unchecked.", "limits": "There is no silicon channel, gate metal or fixed charge, and the layer was put at the interface by hand. The potentials have no explicit long-range electrostatics. PET-MAD's energies favour large dipoles more than r²SCAN's do, so it probably exaggerates differences between layers. The slab's free faces can set its gap. The melt's height is fixed by an assumed volume for each oxide, which the added thickness mostly repeats.", "note": "This is one small glass. Its step scatters from glass to glass by 0.6 to 1.2 V, depending on the layer, so only the mean of many is a prediction. A state's shares are as the DFT code divides it among the atoms, and another division would give other shares.", "zero_of_the_shifts": "The blank only adds HfO₂ to HfO₂, which should shift nothing, yet its vacuum step lies 0.26 ± 0.05 V from that of the stack with no layer, for an unknown cause. So the zero of these shifts is unsure by about that much, and those from the blank were mostly more negative than the measured ones.", "threshold_shift_of_all_cells_V": {"mean": -0.544, "standard_error": 0.069, "cells": 126, "mean_from_the_stack_with_no_layer": -0.279}, "r2SCAN": {"vacuum_step_hafnia_less_silica_eV": -0.772, "slab_gap_eV": 3.998, "highest_filled_state_shares": {"Si": 0.0, "O": 0.95, "Hf": 0.05, "Mg": 0.0, "La": 0.0}, "lowest_empty_state_shares": {"Si": 0.01, "O": 0.47, "Hf": 0.34, "Mg": 0.0, "La": 0.17}, "threshold_shift_V": -0.737, "largest_force_left_eV_per_angstrom": 0.076, "dopants": {"La": {"effective_coordination_number": 5.99, "oxygen_bond_angstrom": 2.484, "share_of_its_oxygens_on_Si": 0.37, "share_of_its_oxygens_on_Hf": 0.67}, "Mg": {"effective_coordination_number": 4.58, "oxygen_bond_angstrom": 2.064, "share_of_its_oxygens_on_Si": 0.6, "share_of_its_oxygens_on_Hf": 0.4}}, "Si_O_Si_bridges": 44, "oxygens_on_one_Si": 9, "O_O_bonds": 0}, "structure_from_the_learned_potentials": {"cell_angstrom": [10.5, 10.5, 29.0], "elements": "Si O O O O O O Si O Si O O Si O Si Si O O O O O O O Si O Si Si Si O Si O O Si O Si O O O Si Si O O O O O O Si Si O O O O O O Si Si O O O O O Si Si O O O O Si O Si O Si O Hf Hf O Hf Hf Hf O O Hf Hf O O Hf Hf O Hf O O O O O O O Hf O Hf Hf O O O Hf O O O O O O Hf O O Hf O O O Hf O O O Hf O O O Hf O Hf O O O O O O O Hf Hf O Hf Hf O O O O Mg La Mg La O La O O O O O O O La La O La O O", "tags": "0001010101010001011001101010100111000001011010011110001100101100101111101222212122212212112121222111122122112211111112222221122111212121122121111111111111111111111", "positions_angstrom": [[4.192, 7.309, 6.169], [10.113, 2.678, 6.845], [5.676, 0.878, 5.047], [5.23, 4.623, 11.544], [7.445, 2.252, 6.552], [6.338, 9.231, 12.693], [2.158, 2.069, 6.323], [5.353, 8.082, 12.006], [2.629, 6.923, 5.941], [2.578, 7.87, 16.818], [1.363, 6.406, 8.27], [2.658, 5.366, 10.519], [7.486, 5.762, 8.503], [6.693, 7.176, 8.39], [5.198, 10.013, 5.866], [8.617, 0.28, 9.671], [8.448, 8.192, 6.302], [7.488, 5.268, 10.071], [2.532, 7.98, 10.112], [10.499, 6.681, 5.902], [5.989, 3.708, 5.179], [3.806, 3.142, 10.002], [1.49, 8.584, 12.462], [3.377, 1.341, 7.119], [7.482, 0.341, 10.815], [1.363, 6.176, 6.642], [0.719, 0.868, 11.316], [5.959, 2.256, 5.929], [6.599, 6.849, 12.093], [1.162, 3.162, 7.005], [6.44, 9.789, 6.887], [9.596, 4.651, 15.108], [1.748, 6.55, 9.86], [0.224, 0.916, 12.826], [8.837, 1.728, 7.15], [5.156, 6.067, 5.81], [8.263, 9.516, 8.705], [6.666, 4.734, 7.549], [5.213, 7.354, 9.007], [3.293, 6.607, 14.037], [4.788, 8.552, 5.263], [8.266, 0.231, 13.414], [4.806, 5.769, 9.319], [4.737, 2.256, 7.029], [5.964, 1.319, 12.767], [1.644, 3.34, 8.561], [6.424, 5.077, 5.955], [7.05, 0.194, 12.36], [1.337, 2.271, 10.764], [1.774, 6.277, 13.49], [9.846, 7.521, 13.178], [8.926, 6.031, 7.82], [8.643, 1.626, 8.757], [3.774, 10.405, 6.535], [6.778, 5.303, 11.562], [0.733, 7.129, 12.518], [4.245, 7.67, 7.766], [7.83, 5.786, 5.454], [5.273, 8.181, 10.356], [1.404, 4.589, 6.318], [3.932, 5.294, 14.736], [2.572, 9.057, 11.331], [8.938, 6.659, 6.309], [8.978, 0.225, 6.537], [3.314, 7.655, 15.323], [2.813, 1.052, 8.616], [0.544, 6.577, 10.984], [2.431, 2.372, 9.559], [2.057, 0.01, 10.965], [4.128, 4.708, 10.321], [4.006, 9.348, 12.014], [8.029, 9.513, 7.095], [0.974, 7.82, 16.617], [9.538, 1.515, 23.526], [4.29, 9.348, 22.425], [0.791, 7.909, 23.95], [6.039, 1.513, 23.527], [0.592, 2.681, 18.996], [9.538, 6.764, 23.525], [9.824, 4.042, 18.123], [2.54, 8.232, 22.133], [7.788, 9.351, 22.429], [2.54, 6.761, 23.522], [4.325, 4.306, 20.153], [0.786, 5.469, 23.892], [0.789, 4.098, 22.424], [9.464, 5.549, 19.691], [7.784, 5.471, 23.899], [2.495, 10.456, 19.354], [5.879, 2.01, 18.965], [7.79, 2.663, 23.952], [0.749, 0.541, 18.19], [6.039, 2.984, 22.137], [6.563, 7.534, 16.137], [7.79, 7.913, 23.953], [4.288, 7.91, 23.951], [7.788, 4.101, 22.427], [2.394, 1.91, 19.723], [7.667, 7.799, 17.945], [6.058, 0.142, 19.66], [6.291, 5.886, 18.065], [2.539, 2.981, 22.132], [4.287, 2.66, 23.951], [3.188, 0.406, 15.855], [7.784, 0.222, 23.901], [9.527, 0.262, 21.942], [6.56, 4.964, 15.451], [2.195, 4.095, 18.267], [0.792, 2.66, 23.95], [2.535, 0.257, 21.94], [3.974, 2.945, 18.592], [7.697, 7.114, 19.86], [9.368, 1.777, 19.485], [5.132, 5.96, 16.41], [9.036, 6.362, 17.698], [9.203, 9.184, 18.157], [4.294, 9.87, 20.144], [0.79, 9.348, 22.424], [9.538, 8.236, 22.137], [6.034, 0.261, 21.941], [0.786, 0.219, 23.894], [4.289, 4.099, 22.424], [2.536, 5.507, 21.94], [7.769, 9.832, 20.352], [1.398, 10.224, 15.264], [6.039, 6.762, 23.526], [6.033, 5.51, 21.939], [5.965, 6.005, 20.019], [0.58, 4.132, 20.377], [3.586, 1.751, 14.422], [4.29, 0.219, 23.897], [2.94, 9.271, 17.526], [6.04, 8.234, 22.138], [4.209, 6.902, 19.984], [9.527, 5.511, 21.94], [10.418, 9.849, 16.572], [9.63, 10.377, 19.762], [9.539, 2.986, 22.137], [2.539, 1.512, 23.524], [2.611, 5.728, 19.693], [4.289, 5.468, 23.896], [0.804, 6.473, 19.356], [7.703, 4.476, 20.12], [6.498, 9.618, 18.002], [10.017, 9.619, 13.624], [0.537, 5.491, 16.702], [4.411, 0.282, 13.29], [7.344, 3.534, 17.584], [9.413, 1.014, 16.018], [7.012, 10.273, 15.678], [7.535, 4.522, 12.749], [4.857, 3.967, 17.136], [3.159, 6.516, 17.546], [7.051, 2.247, 15.504], [4.282, 7.13, 12.879], [10.062, 0.178, 10.387], [3.574, 1.213, 17.622], [5.389, 3.312, 14.131], [9.201, 2.436, 14.308], [4.766, 10.025, 15.099], [8.114, 6.425, 14.433], [0.911, 9.555, 20.3], [9.054, 8.908, 15.38]]}, "structure_after_r2SCAN": {"cell_angstrom": [10.5, 10.5, 29.0], "elements": "Si O O O O O O Si O Si O O Si O Si Si O O O O O O O Si O Si Si Si O Si O O Si O Si O O O Si Si O O O O O O Si Si O O O O O O Si Si O O O O O Si Si O O O O Si O Si O Si O Hf Hf O Hf Hf Hf O O Hf Hf O O Hf Hf O Hf O O O O O O O Hf O Hf Hf O O O Hf O O O O O O Hf O O Hf O O O Hf O O O Hf O O O Hf O Hf O O O O O O O Hf Hf O Hf Hf O O O O Mg La Mg La O La O O O O O O O La La O La O O", "tags": "0001010101010001011001101010100111000001011010011110001100101100101111101222212122212212112121222111122122112211111112222221122111212121122121111111111111111111111", "positions_angstrom": [[4.192, 7.309, 6.169], [10.113, 2.678, 6.845], [5.676, 0.878, 5.047], [5.214, 4.546, 11.512], [7.445, 2.252, 6.552], [6.302, 9.148, 12.642], [2.158, 2.069, 6.323], [5.298, 8.004, 11.983], [2.629, 6.923, 5.941], [2.424, 7.757, 16.657], [1.363, 6.406, 8.27], [2.637, 5.335, 10.508], [7.486, 5.762, 8.503], [6.693, 7.176, 8.39], [5.198, 10.013, 5.866], [8.608, 0.277, 9.662], [8.448, 8.192, 6.302], [7.477, 5.235, 10.053], [2.5, 7.949, 10.091], [10.499, 6.681, 5.902], [5.989, 3.708, 5.179], [3.808, 3.13, 9.959], [1.368, 8.547, 12.381], [3.377, 1.341, 7.119], [7.432, 0.324, 10.756], [1.363, 6.176, 6.642], [0.705, 0.861, 11.294], [5.959, 2.256, 5.929], [6.532, 6.758, 12.082], [1.162, 3.162, 7.005], [6.44, 9.789, 6.887], [9.522, 4.566, 14.962], [1.729, 6.518, 9.848], [0.159, 0.923, 12.78], [8.837, 1.728, 7.15], [5.156, 6.067, 5.81], [8.263, 9.516, 8.705], [6.666, 4.734, 7.549], [5.213, 7.354, 9.007], [3.166, 6.523, 13.907], [4.788, 8.552, 5.263], [8.194, 0.192, 13.307], [4.793, 5.775, 9.322], [4.737, 2.256, 7.029], [5.858, 1.237, 12.671], [1.644, 3.34, 8.561], [6.424, 5.077, 5.955], [6.963, 0.125, 12.282], [1.342, 2.26, 10.755], [1.647, 6.213, 13.366], [9.718, 7.473, 13.055], [8.926, 6.031, 7.82], [8.643, 1.626, 8.757], [3.774, 10.405, 6.535], [6.756, 5.219, 11.539], [0.611, 7.088, 12.421], [4.245, 7.67, 7.766], [7.83, 5.786, 5.454], [5.273, 8.186, 10.342], [1.404, 4.589, 6.318], [3.768, 5.196, 14.599], [2.508, 9.014, 11.312], [8.938, 6.659, 6.309], [8.978, 0.225, 6.537], [3.188, 7.588, 15.172], [2.813, 1.052, 8.616], [0.472, 6.535, 10.89], [2.428, 2.366, 9.552], [2.05, -0.003, 10.984], [4.114, 4.693, 10.302], [3.942, 9.255, 12.004], [8.029, 9.513, 7.095], [0.824, 7.701, 16.446], [9.357, 1.365, 23.327], [4.109, 9.198, 22.226], [0.61, 7.759, 23.75], [5.858, 1.363, 23.327], [0.419, 2.553, 18.794], [9.357, 6.614, 23.326], [9.65, 3.936, 17.951], [2.359, 8.081, 21.933], [7.607, 9.201, 22.229], [2.358, 6.611, 23.323], [4.133, 4.164, 19.947], [0.605, 5.318, 23.692], [0.608, 3.947, 22.224], [9.289, 5.426, 19.498], [7.603, 5.321, 23.699], [2.311, 10.339, 19.196], [5.689, 1.876, 18.773], [7.609, 2.513, 23.753], [0.573, 0.422, 18.034], [5.858, 2.833, 21.938], [6.405, 7.443, 16.006], [7.609, 7.762, 23.754], [4.107, 7.759, 23.752], [7.607, 3.951, 22.227], [2.222, 1.794, 19.535], [7.511, 7.684, 17.807], [5.876, 0.017, 19.485], [6.126, 5.759, 17.9], [2.358, 2.831, 21.932], [4.106, 2.51, 23.752], [3.01, 0.266, 15.672], [7.603, 0.072, 23.702], [9.346, 0.112, 21.742], [6.416, 4.888, 15.285], [2.015, 3.957, 18.043], [0.61, 2.509, 23.751], [2.354, 0.107, 21.741], [3.807, 2.817, 18.367], [7.533, 6.981, 19.706], [9.161, 1.668, 19.261], [5.002, 5.876, 16.25], [8.874, 6.265, 17.506], [9.033, 9.072, 17.985], [4.118, 9.738, 19.953], [0.609, 9.197, 22.225], [9.357, 8.086, 21.938], [5.853, 0.11, 21.742], [0.605, 0.068, 23.694], [4.108, 3.948, 22.225], [2.355, 5.357, 21.74], [7.589, 9.69, 20.156], [1.227, 10.067, 15.073], [5.858, 6.611, 23.326], [5.852, 5.36, 21.74], [5.793, 5.882, 19.841], [0.419, 3.984, 20.182], [3.384, 1.665, 14.284], [4.108, 0.068, 23.697], [2.776, 9.152, 17.372], [5.859, 8.084, 21.938], [4.033, 6.764, 19.815], [9.346, 5.361, 21.741], [10.262, 9.743, 16.423], [9.443, 10.272, 19.579], [9.358, 2.835, 21.938], [2.358, 1.362, 23.324], [2.448, 5.577, 19.518], [4.108, 5.317, 23.696], [0.638, 6.319, 19.17], [7.529, 4.342, 19.928], [6.337, 9.521, 17.827], [9.944, 9.579, 13.532], [0.456, 5.362, 16.57], [4.275, 0.262, 13.168], [7.207, 3.383, 17.465], [9.311, 0.929, 15.865], [6.883, 10.175, 15.531], [7.535, 4.409, 12.682], [4.696, 3.842, 16.924], [2.988, 6.39, 17.37], [6.894, 2.141, 15.407], [4.177, 7.022, 12.754], [10.06, 0.164, 10.355], [3.35, 1.107, 17.417], [5.235, 3.21, 14.092], [9.064, 2.413, 14.148], [4.636, 9.965, 14.951], [8.042, 6.353, 14.383], [0.722, 9.43, 20.108], [8.904, 8.811, 15.234]]}, "run_times": ["melt and quench of 2 cells with the learned potential PET-MAD, 64 runs (163 atoms): 2,056 to 5,463 s each on 4 vCPUs (AMD EPYC, Intel Xeon).", "r²SCAN relaxation, 126 runs (163 atoms): 130 to 1,142 s each on 16 vCPUs (AMD EPYC, Intel Xeon).", "HSE06 single point, 4 runs (163 atoms): 418 to 1,018 s each on 16 vCPUs (AMD EPYC, Intel Xeon)."]}